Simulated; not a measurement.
{"material": "amorphous Ga₃₇Mg₂₉In₂₈Sn₆ oxide", "family": "amorphous oxide semiconductors", "design": {"base": "Ga", "second": "Sn", "second_percent": 6, "third": "In", "third_percent": 28, "fourth": "Mg", "fourth_percent": 29}, "nominal_atomic_percent": {"Ga": 15.51, "In": 11.74, "Mg": 12.16, "O": 58.07, "Sn": 2.52}, "method": "One cell of this glass, which learned potentials quenched from the melt and DFT then relaxed. One cell's values scatter about the glass's. Springs kept the hot anions from pairing. So fast a quench leaves more disorder than a real glass has, and the composition may really crystallise or unmix. VASP then calculated the cells in r²SCAN+rVV10 at one k-point, without spin. A learned potential proposes how the ions follow a strain or a field, and directions in which it slides are pinned. That can leave one cell's modulus a fifth too high. The moduli are Voigt's averages, an upper bound. Neighbours are counted within 1.32 times the cation's usual distance to its three nearest anions, and their means are over the cations. The mean bond length averages each kind of bond's median. The formation energy is from the elements' crystals and molecules, with no correction. The electrons' responses are plain r²SCAN's. The spectrum is of independent electrons on a finer mesh, with the empty bands raised by HSE06's shift. Tauc's line is fitted where α is 30,000 to 200,000 per cm, and no gap is given where it ends well below the cells' lowest transitions. The index is at 633 nm, from ε∞ in a finite field, with that spectrum's dispersion.", "check_against_measurements": {"summary": "Against measurements on dense films and bulk glasses of oxides and oxynitrides, this method's mean error, and its root-mean-square error in a change, were: density 1% low and 5% (45 cases); Young's modulus 18% low and 21% (29 cases); index 1% high and 3% (34 cases); dielectric constant κ 3% low and 37% (76 cases); Tauc gap 13% low and 23% (31 cases, and 1 with no value). Over amorphous materials of all sorts, they were 1% high and 2% for 50 bond lengths, and 1% high and 13% for 53 coordination numbers. No formation energy or thermal conductivity was compared.", "properties": {"density": {"bar": "met", "least_change_taken_as_resolved": "12%"}, "Young's modulus": {"bar": "missed, with an error in a change of 21% (23% among films), against a bar of 11% and 64% for predicting no change", "least_change_taken_as_resolved": "26%"}, "refractive index": {"bar": "missed, with an error in a change of 4.1% among films, against a bar of 3.5% and 19% for predicting no change", "least_change_taken_as_resolved": "7%"}, "dielectric constant κ": {"bar": "missed, with an error in a change of 37% (45% among films), against a bar of 15% and 90% for predicting no change", "least_change_taken_as_resolved": "57%"}, "mean bond length": {"bar": "missed, with an error in a change of 2.7% among films, against a bar of 2% and 22% for predicting no change", "least_change_taken_as_resolved": "4%"}, "mean coordination number": {"bar": "missed, with an error in a change of 13% (15% among films), against a bar of 10% and 69% for predicting no change", "least_change_taken_as_resolved": "17%"}}}, "atoms_in_the_cell": {"Ga": 16, "In": 12, "Mg": 12, "O": 58, "Sn": 2}, "density_g_per_cm3": 5.41, "youngs_modulus_gpa": 123.01, "mean_coordination": 5.119, "mean_bond_length_angstrom": 2.038, "formation_energy_ev_per_atom": -2.154, "static_dielectric_constant": 13.773, "refractive_index": 1.933, "bulk_modulus_gpa": 100.809, "shear_modulus_gpa": 47.434, "electronic_dielectric_constant": 3.594, "hse06_gap_between_levels_at_gamma_ev": 3.017, "failures": [], "structure_from_the_learned_potential": {"cubic_cell_side_angstrom": 10.68, "positions_angstrom": {"Ga": [[1.037, 1.507, 9.994], [9.369, 4.576, 6.946], [7.968, 2.019, 5.145], [2.114, 2.036, 2.398], [5.585, 8.407, 3.367], [3.546, 10.54, 0.321], [10.043, 1.461, 7.192], [0.652, 6.671, 3.546], [6.797, 3.39, 8.058], [8.056, 6.545, 8.983], [4.282, 8.809, 6.393], [5.359, 0.874, 5.987], [0.783, 4.573, 1.402], [6.121, 2.374, 0.214], [2.164, 0.996, 5.688], [10.428, 10.39, 4.558]], "In": [[0.566, 6.858, 9.488], [5.263, 1.433, 2.935], [3.674, 4.113, 0.381], [8.554, 8.471, 3.365], [0.349, 10.081, 1.355], [4.18, 4.016, 5.907], [6.609, 6.387, 5.989], [6.76, 4.403, 3.058], [10.57, 3.291, 4.375], [6.348, 9.994, 0.833], [3.869, 1.95, 8.692], [9.192, 9.389, 8.963]], "Mg": [[9.138, 6.11, 1.188], [2.918, 9.256, 3.506], [6.092, 8.447, 8.597], [3.802, 6.345, 3.803], [6.837, 0.603, 8.608], [5.976, 6.738, 0.821], [9.162, 3.349, 9.85], [9.738, 7.557, 6.44], [4.785, 5.788, 8.644], [1.526, 3.753, 7.923], [7.598, 9.616, 6.155], [1.599, 9.531, 8.337]], "O": [[10.632, 10.463, 10.056], [9.661, 10.218, 2.831], [0.067, 3.438, 6.436], [0.592, 7.029, 5.327], [8.668, 5.879, 5.884], [2.369, 3.825, 1.939], [5.837, 4.694, 7.186], [9.76, 1.359, 5.165], [5.118, 3.56, 9.618], [8.424, 4.764, 8.589], [9.277, 7.216, 10.193], [5.51, 5.309, 4.468], [6.382, 6.739, 9.59], [4.679, 7.151, 2.237], [4.578, 8.973, 0.09], [1.438, 6.06, 0.555], [9.906, 4.378, 0.554], [9.326, 9.116, 5.279], [4.122, 6.065, 10.613], [5.077, 2.389, 4.768], [3.581, 1.315, 1.601], [5.406, 3.394, 1.712], [6.91, 8.133, 4.699], [8.608, 0.249, 7.568], [5.149, 0.868, 10.119], [2.896, 2.496, 6.845], [7.271, 9.687, 9.692], [10.533, 2.38, 8.823], [3.086, 5.152, 7.749], [0.925, 0.435, 6.99], [7.36, 5.634, 1.614], [2.613, 8.32, 7.066], [6.839, 1.197, 1.553], [2.278, 3.051, 9.73], [2.055, 8.219, 9.874], [5.817, 9.876, 7.151], [1.734, 2.245, 4.187], [2.531, 0.384, 9.476], [2.764, 5.328, 5.086], [8.33, 3.288, 3.885], [6.944, 0.529, 5.022], [0.776, 1.532, 1.214], [5.138, 7.305, 7.227], [7.011, 8.414, 1.967], [7.972, 7.879, 7.612], [3.757, 10.677, 5.818], [0.176, 4.901, 3.158], [10.001, 7.359, 2.464], [4.882, 10.05, 2.874], [8.177, 2.936, 6.778], [1.529, 10.336, 4.339], [2.352, 9.535, 1.524], [0.008, 8.359, 7.996], [7.481, 2.381, 9.574], [0.441, 5.604, 7.793], [5.69, 1.87, 7.53], [4.162, 8.141, 4.66], [2.236, 7.293, 2.88]], "Sn": [[3.003, 7.537, 0.847], [2.038, 6.453, 6.599]]}}, "structure_relaxed_by_dft": {"cubic_cell_side_angstrom": 10.663, "positions_angstrom": {"Ga": [[1.036, 1.499, 9.983], [9.358, 4.57, 6.923], [7.944, 2.005, 5.133], [2.124, 2.025, 2.402], [5.586, 8.38, 3.364], [3.562, 10.519, 0.298], [10.013, 1.462, 7.177], [0.657, 6.662, 3.54], [6.79, 3.401, 8.059], [8.031, 6.544, 8.957], [4.266, 8.802, 6.383], [5.361, 0.868, 5.989], [0.79, 4.568, 1.403], [6.129, 2.375, 0.226], [2.16, 0.994, 5.673], [10.413, 10.369, 4.557]], "In": [[0.558, 6.836, 9.468], [5.273, 1.426, 2.939], [3.679, 4.104, 0.393], [8.545, 8.46, 3.365], [0.36, 10.044, 1.366], [4.177, 4.006, 5.893], [6.59, 6.4, 6.004], [6.749, 4.408, 3.075], [10.541, 3.27, 4.353], [6.348, 9.969, 0.854], [3.864, 1.964, 8.678], [9.175, 9.37, 8.967]], "Mg": [[9.123, 6.116, 1.185], [2.932, 9.245, 3.481], [5.991, 8.456, 8.663], [3.794, 6.328, 3.792], [6.827, 0.606, 8.607], [5.968, 6.71, 0.821], [9.155, 3.345, 9.833], [9.713, 7.537, 6.423], [4.761, 5.774, 8.637], [1.51, 3.745, 7.91], [7.582, 9.579, 6.177], [1.578, 9.525, 8.316]], "O": [[10.625, 10.44, 10.044], [9.635, 10.206, 2.823], [0.081, 3.432, 6.409], [0.583, 7.015, 5.322], [8.641, 5.865, 5.848], [2.379, 3.824, 1.958], [5.815, 4.702, 7.175], [9.74, 1.354, 5.151], [5.125, 3.568, 9.598], [8.393, 4.752, 8.572], [9.252, 7.223, 10.178], [5.496, 5.328, 4.464], [6.358, 6.72, 9.58], [4.67, 7.138, 2.222], [4.602, 8.942, 0.022], [1.447, 6.052, 0.546], [9.901, 4.401, 0.527], [9.306, 9.094, 5.276], [4.117, 6.05, 10.594], [5.094, 2.397, 4.762], [3.599, 1.315, 1.593], [5.405, 3.397, 1.72], [6.899, 8.122, 4.707], [8.583, 0.238, 7.56], [5.154, 0.872, 10.105], [2.891, 2.495, 6.835], [7.259, 9.67, 9.689], [10.523, 2.387, 8.803], [3.054, 5.147, 7.757], [0.918, 0.425, 6.971], [7.355, 5.625, 1.621], [2.583, 8.329, 7.041], [6.854, 1.19, 1.565], [2.279, 3.046, 9.728], [2.039, 8.212, 9.853], [5.795, 9.871, 7.169], [1.739, 2.247, 4.195], [2.537, 0.382, 9.439], [2.761, 5.323, 5.084], [8.312, 3.277, 3.871], [6.931, 0.495, 5.004], [0.78, 1.513, 1.224], [5.102, 7.303, 7.244], [7.016, 8.374, 1.962], [7.947, 7.858, 7.574], [3.756, 10.661, 5.772], [0.153, 4.894, 3.151], [10.0, 7.371, 2.438], [4.893, 10.026, 2.833], [8.168, 2.92, 6.77], [1.531, 10.308, 4.299], [2.377, 9.52, 1.507], [10.658, 8.337, 7.983], [7.487, 2.37, 9.57], [0.409, 5.585, 7.774], [5.685, 1.879, 7.523], [4.153, 8.125, 4.648], [2.241, 7.284, 2.869]], "Sn": [[3.0, 7.524, 0.832], [2.031, 6.451, 6.594]]}}, "run_times": ["melt and quench on the learned potential PET-MAD-S 1.6, 6 runs (98 to 100 atoms): 1,913 to 3,875 s each on 16 vCPUs (AMD EPYC, Intel Xeon).", "r²SCAN+rVV10 relaxation in VASP, 6 runs (98 to 100 atoms): 2,671 to 5,003 s each on 16 vCPUs (AMD EPYC, Intel Xeon).", "r²SCAN response to a field in VASP, 4 runs (98 to 100 atoms): 1,579 to 2,503 s each on 16 vCPUs (AMD EPYC, Intel Xeon).", "r²SCAN+rVV10 force constants in VASP, 4 runs (98 to 100 atoms): 1,246 to 1,952 s each on 16 vCPUs (AMD EPYC, Intel Xeon).", "r²SCAN+rVV10 elastic constants in VASP, 6 runs (98 to 100 atoms): 1,739 to 2,722 s each on 16 vCPUs (AMD EPYC, Intel Xeon).", "HSE06 levels in VASP, 4 runs (98 to 100 atoms): 179 to 387 s each on 16 vCPUs (AMD EPYC, Intel Xeon).", "r²SCAN optical spectrum in VASP, 4 runs (98 to 100 atoms): 1,092 to 1,839 s each on 16 vCPUs (AMD EPYC, Intel Xeon)."]}